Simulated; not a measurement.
{"material": "amorphous Si₄₂Ge₂₇Te₃₁", "nominal_atomic_percent": {"Ge": 27.0, "Si": 42.0, "Te": 31.0}, "how_its_cells_were_made": "A learned potential (a NEP) cooled 6 melts of about 100 atoms (starting temperature 1200 K) at 0.7 K/ps, under 0.3 GPa, and another, PET-MAD, annealed them. VASP, in r²SCAN+rVV10 without spin, then relaxed each glass's atoms and volume at 0 K. The melts were cooled under a load, which was chosen to bring six trial glasses near their measured densities. So fast a quench leaves more disorder than a real glass has, and the composition may really crystallise or unmix.", "cell": "Number 4 of 6. One cell's values scatter about the glass's.", "atoms_in_the_cell": {"Ge": 27, "Si": 42, "Te": 31}, "structure": {"method": "A learned potential's quench, last relaxed in r²SCAN+rVV10 by our DFT code.", "cubic_cell_side_angstrom": 13.955, "positions_angstrom": {"Ge": [[2.05, 2.8, 0.41], [1.17, 5.05, 3.21], [8.59, 12.18, 12.76], [6.19, 1.04, 1.14], [8.67, 8.64, 7.83], [11.49, 6.53, 8.17], [7.41, 10.11, 9.34], [0.46, 11.79, 8.71], [1.9, 8.26, 7.7], [9.09, 13.57, 10.81], [12.41, 13.33, 8.47], [0.88, 5.12, 0.67], [4.66, 6.49, 1.96], [6.91, 13.26, 5.88], [10.31, 12.17, 7.57], [1.17, 2.64, 3.89], [8.88, 5.54, 10.9], [1.79, 8.42, 10.17], [11.6, 2.45, 10.8], [3.24, 6.1, 3.89], [13.19, 1.62, 7.51], [3.68, 10.45, 5.51], [0.7, 9.53, 1.23], [7.9, 1.74, 10.84], [5.94, 1.61, 9.28], [5.41, 6.96, 6.61], [10.64, 8.42, 11.89]], "Si": [[13.53, 5.47, 8.96], [10.0, 10.11, 4.42], [8.33, 12.3, 8.99], [11.98, 4.39, 5.16], [1.02, 6.05, 7.19], [4.19, 8.92, 7.3], [2.7, 4.48, 7.4], [11.27, 8.44, 3.29], [7.44, 4.25, 3.98], [13.82, 5.77, 5.1], [6.75, 5.22, 1.87], [8.75, 5.92, 5.03], [0.61, 1.44, 12.92], [4.99, 9.99, 9.26], [11.45, 0.07, 10.59], [9.89, 7.45, 9.67], [8.6, 6.59, 1.29], [9.5, 3.31, 10.03], [10.4, 9.93, 6.74], [6.85, 3.33, 7.66], [6.37, 4.09, 13.79], [0.72, 9.15, 3.69], [0.9, 10.6, 10.71], [9.8, 1.68, 5.87], [4.25, 5.03, 5.74], [0.18, 9.89, 7.25], [12.99, 7.9, 4.74], [0.38, 13.07, 13.33], [9.21, 3.22, 7.62], [9.31, 13.38, 5.78], [12.27, 8.54, 6.92], [10.01, 6.5, 3.14], [10.28, 5.1, 6.61], [6.42, 13.39, 8.19], [13.38, 3.12, 9.4], [2.94, 8.53, 4.14], [5.89, 3.38, 5.5], [12.03, 2.14, 5.52], [4.51, 12.3, 9.05], [7.5, 7.76, 5.75], [7.82, 9.38, 4.03], [12.28, 12.62, 12.26]], "Te": [[3.25, 6.15, 13.76], [10.74, 12.2, 0.23], [12.29, 10.49, 10.82], [0.2, 12.19, 1.7], [4.39, 9.1, 2.08], [10.12, 5.78, 13.33], [6.05, 11.26, 4.25], [13.06, 1.06, 3.53], [11.56, 4.59, 2.65], [1.75, 2.13, 6.5], [12.31, 2.59, 13.33], [6.39, 5.73, 11.89], [6.5, 12.45, 0.32], [6.76, 5.71, 8.49], [4.19, 8.69, 11.26], [3.57, 4.31, 9.65], [2.31, 11.62, 12.5], [8.09, 9.6, 11.89], [4.48, 2.46, 13.19], [0.18, 6.61, 11.17], [5.16, 1.03, 4.88], [4.45, 13.88, 10.98], [12.16, 8.54, 0.98], [2.83, 1.31, 2.41], [0.19, 11.23, 5.1], [8.17, 2.26, 13.5], [8.8, 2.17, 3.51], [7.91, 9.04, 1.42], [2.6, 12.77, 7.49], [1.24, 1.62, 10.43], [10.2, 12.51, 3.61]]}}, "density": {"method": "The volume that VASP's r²SCAN+rVV10 gave after the learned potential's quench.", "known_error": "It was about 4% under the measured density in 32 chalcogenide glasses and films.", "g_per_cm3": 4.34}, "thermal_conductivity": {"method": "Calculated by the harmonic theory of Allen and Feldman, in r²SCAN+rVV10 without spin, by our plane-wave PAW DFT code. That relaxed the cell's atoms again at its volume, to 0.003 eV/Å, and found its force constants by perturbation theory, at 300 eV and Γ. They were interpolated to 4×4×4 wavevectors. The long-ranged forces of the Born charges are left out in this cell, where the filled and empty levels at that k-point, which may be a defect's, lie within 0.5 eV, and the levels there are smeared by 0.05 eV. A mode's diffusivity sums its couplings to the others by the heat flux, and we gave that sum's delta function a Gaussian's standard deviation of 0.55 meV, which is four spacings of the lower half of the modes. The modes have Bose–Einstein statistics, and the structure is frozen at every temperature. Anharmonicity, the long free paths of sound waves, any electrons' heat and a film's interfaces are left out.", "known_error": "It usually reads low, and it failed its check on changes. For about 35 chalcogenide glasses and films at room temperature, it gave a median of about 0.75 of the measured value, and 0.6 to 1.15 for eight in ten. Most bulk selenides read about 0.7, as did Ge₂Sb₂Te₅, the best-measured film, while one laboratory's films and two Te-rich glasses mostly read high. It followed the changes among bulk Ge–Ga–Se glasses, but among like tellurides it did worse than assuming none. Other temperatures are unchecked, and many such glasses soften or crystallise below 600 K.", "at_300_k_w_per_m_k": 0.181, "along_x_y_and_z_at_300_k_w_per_m_k": [0.206, 0.18, 0.156], "by_temperature_w_per_m_k": {"100 K": 0.152, "150 K": 0.167, "200 K": 0.175, "250 K": 0.179, "300 K": 0.181, "400 K": 0.183, "500 K": 0.185, "600 K": 0.185}}, "run_times": ["r²SCAN+rVV10 relaxation, perturbation theory and Allen–Feldman sums in our DFT code (100 atoms): 669 s on 16 vCPUs (AMD EPYC)."]}